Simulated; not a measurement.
{"formula": "Ba3Cu2O5", "space_group": "Immm", "property": "shifts of the vibrations at Γ with pressure", "method": {"name": "harmonic modes at Γ, from force constants by displacements in r²SCAN, in cells with 2% less and more volume, with the shape and atoms relaxed, in the same magnetic order", "program": "The DFT code, with our own scripts for the modes and their slopes", "known_error": "We haven't tested a magnet's slopes against measurement, but in 14 insulators without moments, half of 62 measured slopes, all under 10 cm⁻¹ per GPa, were met within 0.4."}, "notes": ["A Grüneisen parameter is −d ln ν/d ln V, and a slope is that times the frequency over the bulk modulus, both at zero pressure and 0 K.", "In our tests, two codes' Grüneisen parameters differed by up to 0.15 for lines above 170 cm⁻¹, and mostly by up to 0.4 for those from 90 to 150, and none under 90 was compared. For a line near 90 cm⁻¹ that pressure softens fast, they were −5.9 and −4.4.", "Polar modes are taken at their transverse frequencies.", "The magnetic order lowers the symmetry, and so splits some lines. Their means are given.", "The remaining notes are on the crystal's structure and ground state.", "r²SCAN can choose the wrong magnetic order, or give one to a crystal that really has none."], "caution": "The crystal's structure or ground state is in some doubt; see the notes after the results.", "structure": {"cell": {"a": 3.806, "b": 4.063, "c": 21.003}, "sites": [["Ba", "2a", 0, 0, 0], ["Ba", "4i", 0, 0, 0.1845], ["Cu", "4i", 0, 0, 0.4065], ["O", "2c", 0.5, 0.5, 0], ["O", "4i", 0, 0, 0.3147], ["O", "4j", 0.5, 0, 0.095]], "relaxed_in": "r²SCAN", "starting_structure": "a calculated one, made by putting other elements into a structure from the Materials Project or the Crystallography Open Database and relaxing it with the learned potential PET-OMat"}, "values": {"highest_mode_slope_cm-1_per_GPa": 6.5, "highest_mode_gruneisen_parameter": 1.28, "least_gruneisen_parameter_of_modes_from_50_cm-1": 0.2, "modes": [{"frequency_cm-1": 69, "symmetry": "B2g", "allowed_in": "Raman", "gruneisen_parameter": 0.2, "slope_cm-1_per_GPa": 0.2, "kinetic_energy_and_motion": "Ba 74%"}, {"frequency_cm-1": 72, "symmetry": "B3u", "allowed_in": "infrared", "gruneisen_parameter": 2.0, "slope_cm-1_per_GPa": 1.5, "kinetic_energy_and_motion": "Ba 92%"}, {"frequency_cm-1": 76, "symmetry": "B3g", "allowed_in": "Raman", "gruneisen_parameter": 0.3, "slope_cm-1_per_GPa": 0.2, "kinetic_energy_and_motion": "Ba 84%"}, {"frequency_cm-1": 79, "symmetry": "B2u", "allowed_in": "infrared", "gruneisen_parameter": 1.2, "slope_cm-1_per_GPa": 0.9, "kinetic_energy_and_motion": "Ba 97%"}, {"frequency_cm-1": 128, "symmetry": "Ag", "allowed_in": "Raman", "gruneisen_parameter": 2.4, "slope_cm-1_per_GPa": 3.1, "kinetic_energy_and_motion": "Ba 91%"}, {"frequency_cm-1": 137, "symmetry": "B1u", "allowed_in": "infrared", "gruneisen_parameter": 1.2, "slope_cm-1_per_GPa": 1.7, "kinetic_energy_and_motion": "Ba 99%"}, {"frequency_cm-1": 138, "symmetry": "B3u", "allowed_in": "infrared", "gruneisen_parameter": 2.7, "slope_cm-1_per_GPa": 3.8, "kinetic_energy_and_motion": "Cu 50%, Ba 32%, O 18%"}, {"frequency_cm-1": 142, "symmetry": "B2g", "allowed_in": "Raman", "gruneisen_parameter": 2.5, "slope_cm-1_per_GPa": 3.7, "kinetic_energy_and_motion": "Cu 52%, Ba 25%, O 23%"}, {"frequency_cm-1": 146, "symmetry": "B2u", "allowed_in": "infrared", "gruneisen_parameter": 1.5, "slope_cm-1_per_GPa": 2.2, "kinetic_energy_and_motion": "Cu 49%, Ba 34%, O 17%"}, {"frequency_cm-1": 155, "symmetry": "B1u", "allowed_in": "infrared", "gruneisen_parameter": 1.8, "slope_cm-1_per_GPa": 2.8, "kinetic_energy_and_motion": "Cu 47%, Ba 33%, O 20%"}, {"frequency_cm-1": 159, "symmetry": "B3g", "allowed_in": "Raman", "gruneisen_parameter": 1.3, "slope_cm-1_per_GPa": 2.2, "kinetic_energy_and_motion": "Cu 67%, O 17%, Ba 15%"}, {"frequency_cm-1": 168, "symmetry": "B3u", "allowed_in": "infrared", "gruneisen_parameter": 3.2, "slope_cm-1_per_GPa": 5.5, "kinetic_energy_and_motion": "O 92%"}, {"frequency_cm-1": 195, "symmetry": "B3u", "allowed_in": "infrared", "gruneisen_parameter": 2.15, "slope_cm-1_per_GPa": 4.3, "kinetic_energy_and_motion": "O 89%"}, {"frequency_cm-1": 199, "symmetry": "B2g", "allowed_in": "Raman", "gruneisen_parameter": 1.74, "slope_cm-1_per_GPa": 3.6, "kinetic_energy_and_motion": "O 81%, Cu 19%"}, {"frequency_cm-1": 209, "symmetry": "Ag", "allowed_in": "Raman", "gruneisen_parameter": 1.18, "slope_cm-1_per_GPa": 2.5, "kinetic_energy_and_motion": "Cu 77%, O 16%"}, {"frequency_cm-1": 274, "symmetry": "B2u", "allowed_in": "infrared", "gruneisen_parameter": 2.23, "slope_cm-1_per_GPa": 6.3, "kinetic_energy_and_motion": "O 82%, Cu 17%"}, {"frequency_cm-1": 285, "symmetry": "B3g", "allowed_in": "Raman", "gruneisen_parameter": 2.42, "slope_cm-1_per_GPa": 7.1, "kinetic_energy_and_motion": "O 79%, Cu 21%; stretches Cu–O"}, {"frequency_cm-1": 289, "symmetry": "B3u", "allowed_in": "infrared", "gruneisen_parameter": 1.17, "slope_cm-1_per_GPa": 3.5, "kinetic_energy_and_motion": "O 81%, Cu 18%"}, {"frequency_cm-1": 290, "symmetry": "B2u", "allowed_in": "infrared", "gruneisen_parameter": 1.86, "slope_cm-1_per_GPa": 5.5, "kinetic_energy_and_motion": "O 89%"}, {"frequency_cm-1": 299, "symmetry": "B2g", "allowed_in": "Raman", "gruneisen_parameter": 1.24, "slope_cm-1_per_GPa": 3.8, "kinetic_energy_and_motion": "O 84%"}, {"frequency_cm-1": 359, "symmetry": "B1u", "allowed_in": "infrared", "gruneisen_parameter": 1.04, "slope_cm-1_per_GPa": 3.8, "kinetic_energy_and_motion": "O 86%"}, {"frequency_cm-1": 387, "symmetry": "B3g", "allowed_in": "Raman", "gruneisen_parameter": 2.16, "slope_cm-1_per_GPa": 8.6, "kinetic_energy_and_motion": "O 98%; stretches Cu–O"}, {"frequency_cm-1": 391, "symmetry": "Ag", "allowed_in": "Raman", "gruneisen_parameter": 1.12, "slope_cm-1_per_GPa": 4.5, "kinetic_energy_and_motion": "O 99%"}, {"frequency_cm-1": 395, "symmetry": "B2u", "allowed_in": "infrared", "gruneisen_parameter": 2.07, "slope_cm-1_per_GPa": 8.4, "kinetic_energy_and_motion": "O 97%; stretches Cu–O"}, {"frequency_cm-1": 430, "symmetry": "B1u", "allowed_in": "infrared", "gruneisen_parameter": 1.3, "slope_cm-1_per_GPa": 5.8, "kinetic_energy_and_motion": "O 90%; stretches Cu–O"}, {"frequency_cm-1": 483, "symmetry": "Ag", "allowed_in": "Raman", "gruneisen_parameter": 0.9, "slope_cm-1_per_GPa": 4.5, "kinetic_energy_and_motion": "O 81%, Cu 18%; stretches Cu–O"}, {"frequency_cm-1": 490, "symmetry": "B1u", "allowed_in": "infrared", "gruneisen_parameter": 1.28, "slope_cm-1_per_GPa": 6.5, "kinetic_energy_and_motion": "O 90%; stretches Cu–O"}], "bulk_modulus_GPa": 97, "percent_change_of_axes_for_1_percent_of_volume": {"a": 0.4, "b": 0.32, "c": 0.27}}, "ground_state": {"method": "r²SCAN", "program": "dft", "energy_above_hull_meV_per_atom": 26, "magnetic_order": "antiferromagnetic"}, "notes_on_the_results": {"notes": ["A separate calculation of its harmonic spectrum, by frozen waves, found no imaginary mode at its own wavevectors.", "The remaining notes are on the crystal's structure and ground state.", "Without a U, the gap in r²SCAN of a compound with moments on an open d shell can be several times too narrow."]}, "run_times": {"this_property": ["r²SCAN relaxation in a fixed cell, 9 runs (20 atoms, 135 k-points, spin-polarised): from 21 s to 47 s (both of those: 1 step) on 16 vCPUs, summing to 4.6 min.", "r²SCAN finite-difference Γ-point phonons with their ground state, 3 runs (20 atoms, 64 k-points, spin-polarised): 4.5 to 5.2 min each on 16 vCPUs (AMD EPYC), summing to 14 min.", "Together these used 5.0 vCPU-hours."]}}